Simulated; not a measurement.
{"formula": "HfNi12Zn3", "space_group": "P4/mmm", "property": "electric field gradients and quadrupole couplings", "method": {"name": "r²SCAN", "program": "our DFT code", "known_error": "In our tests on 74 crystals, none a known magnet or with a U, 83 quadrupole couplings lay typically 10% from the measured ones, but small ones can be far off, and in four salts with nearly degenerate d orbitals Fe's Mössbauer splittings were mostly 1.6 to 3 times too large."}, "notes": ["The gradients are for atoms at rest. Vzz is the tensor's principal value of largest size. A coupling is the size of eQVzz/h, for the isotope's tabulated quadrupole moment Q (Stone, IAEA, INDC(NDS)-0833, 2021). A site's number counts its element's sites in the structure's order.", "Spin–orbit coupling is left out, which can move the gradients at and beside Hf. In our tests it moved some heavy elements' by next to nothing, and Bi's in Bi₂Se₃ by over half.", "The gradients are those of the magnetic state, whose order, uneven filling of the orbitals or slight distortion can give a site a gradient or an asymmetry that the structure's symmetry forbids. Where it makes a site's atoms differ, the largest is given. An NQR line leaves out the hyperfine field of that order, which would split it.", "The remaining notes are on the crystal's structure and ground state.", "r²SCAN can give a metal moments that are too large, or that the real one lacks, and can choose the wrong order."], "caution": "Some of these results are doubtful; see the notes after them.", "structure": {"cell": {"a": 3.6, "c": 14.099}, "sites": [["Hf", "1a", 0, 0, 0], ["Ni", "1c", 0.5, 0.5, 0], ["Ni", "1d", 0.5, 0.5, 0.5], ["Ni", "2h", 0.5, 0.5, 0.2558], ["Ni", "4i", 0, 0.5, 0.1345], ["Ni", "4i", 0, 0.5, 0.378], ["Zn", "1b", 0, 0, 0.5], ["Zn", "2g", 0, 0, 0.2569]], "relaxed_in": "r²SCAN", "starting_structure": "a calculated one, made by putting other elements into a structure from the Materials Project or the Crystallography Open Database and relaxing it with the learned potential PET-OMat"}, "values": {"sites": {"Hf": {"Vzz_1e21_V_per_m2": 0.26, "asymmetry": 0.0, "isotope": "177Hf", "quadrupole_coupling_size_MHz": 20.9, "highest_NQR_line_MHz": 4.48}, "Ni1": {"Vzz_1e21_V_per_m2": -4.94, "asymmetry": 0.0, "isotope": "61Ni", "quadrupole_coupling_size_MHz": 19.4, "highest_NQR_line_MHz": 9.68}, "Ni2": {"Vzz_1e21_V_per_m2": -0.42, "asymmetry": 0.0, "isotope": "61Ni", "quadrupole_coupling_size_MHz": 1.63, "highest_NQR_line_MHz": 0.813}, "Ni3": {"Vzz_1e21_V_per_m2": 0.88, "asymmetry": 0.0, "isotope": "61Ni", "quadrupole_coupling_size_MHz": 3.45, "highest_NQR_line_MHz": 1.72}, "Ni4": {"Vzz_1e21_V_per_m2": -0.86, "asymmetry": 0.13, "isotope": "61Ni", "quadrupole_coupling_size_MHz": 3.38, "highest_NQR_line_MHz": 1.69}, "Ni5": {"Vzz_1e21_V_per_m2": -0.63, "asymmetry": 0.96, "isotope": "61Ni", "quadrupole_coupling_size_MHz": 2.45, "highest_NQR_line_MHz": 1.4}, "Zn1": {"Vzz_1e21_V_per_m2": 0.22, "asymmetry": 0.0, "Vzz_axis": "along c", "isotope": "67Zn", "quadrupole_coupling_size_MHz": 0.654, "highest_NQR_line_MHz": 0.196}, "Zn2": {"Vzz_1e21_V_per_m2": 0.11, "asymmetry": 0.0, "Vzz_axis": "along c", "isotope": "67Zn", "quadrupole_coupling_size_MHz": 0.311, "highest_NQR_line_MHz": 0.093}}}, "ground_state": {"method": "r²SCAN", "program": "our DFT code", "energy_above_hull_meV_per_atom": 23, "magnetic_order": "ferromagnetic", "kind_of_order_is_decided_in_this_method": false}, "notes_on_the_results": {"notes": ["The gradient at Ni1, Ni2, Ni3, Ni4 and Ni5 is less sure than the known error says. In our repeats of gradients over 0.3 × 10²¹ V/m² that passed our other checks, our DFT code's and VASP's sizes differed by over a quarter at 17 of 48 sites of Ni and 12 of 44 of Ir, against 4% of all others.", "At Hf, Ni1, Ni2, Ni3, Ni4 and Ni5, a coarser mesh of k-points may change the gradient by up to a quarter, or by 0.04 × 10²¹ V/m² where it is small.", "Where the asymmetry is near 1, Vzz's sign and axis say little.", "The remaining notes are on the crystal's structure and ground state.", "The magnetic order is undecided, since the lowest states are too close to rank with confidence."]}, "run_times": {"this_property": ["Our DFT code, r²SCAN single point with electric field gradients, 2 runs (16 atoms, spin-polarised): 60 s (484 k-points) and 99 s (972 k-points) on 16 vCPUs (Intel Xeon)."]}}